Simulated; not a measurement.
{"formula": "Sc4GeS2", "space_group": "Cmcm", "property": "dilute substitutional solute", "of": {"solute": "Ba"}, "method": {"name": "r²SCAN supercell, relaxed in a fixed cell and corrected for its strain", "program": "dft", "known_error": "In pure non-magnetic metals, plain r²SCAN missed 22 measured heats of solution by 0.13 eV on average and up to 0.5, 32 changes of volume by 0.6 Å³ and up to 3.8, with transition metals' the worst, and 18 bindings with a vacancy by 0.07 eV and up to 0.2, and all three heats at saturation were 0.3 to 0.7 eV too high; no compound was checked."}, "notes": ["One atom of Ba took the place of one of Sc or Ge or S in a supercell of 70 atoms that repeats every 11.1 Å, and the atoms were relaxed in the fixed cell. Each of five unlike sites was calculated.", "An element's sites are numbered in the order in which the structure lists them."], "caution": "Some of these results are doubtful; see the notes after them.", "values": {"replaces": "Sc", "site": ["Sc", "4a", 0, 0, 0], "heat_of_solution_from_its_element_eV": 1.49, "chemical_potential_of_the_replaced_atom_for_that_heat_from_its_element_eV": 0.0, "heat_of_solution_at_saturation_eV": 2.1, "change_of_volume_Å3_per_solute_atom": 25.2}, "structure": {"cell": {"a": 3.733, "b": 11.962, "c": 12.177}, "sites": [["Sc", "4a", 0, 0, 0], ["Sc", "4c", 0, 0.4458, 0.25], ["Sc", "8f", 0, 0.2715, 0.6231], ["Ge", "4c", 0, 0.1085, 0.25], ["S", "8f", 0, 0.3647, 0.0605]], "relaxed_in": "r²SCAN", "starting_structure": "a calculated one from the Alexandria database"}, "ground_state": {"method": "r²SCAN", "program": "dft", "energy_above_hull_meV_per_atom": 27, "magnetic_order": "none"}, "notes_on_the_results": {"notes": ["Its heat of solution on Sc1 is 1.49 eV, counted from bcc Ba (space group Im-3m). By these energies the host lies above a mixture of other phases, and so can't grow in equilibrium. The conditions that those would set stand in for its growth, with a chemical potential, counted from the element at 0 K, of 0.00 eV for Sc. The heat would be 2.00 eV on Sc3, 2.29 eV on Ge, 2.33 eV on Sc2 and 3.82 eV on S. At saturation the heat on Sc1 is 2.10 eV, with chemical potentials, counted from the elements at 0 K, of −0.61 eV for Ba and 0.00 eV for Sc, in equilibrium with solid ScS (structure by analogy) and solid BaS from the Materials Project. That heat depends on how stable solid ScS really is, for which only a predicted structure was used. The higher the heat at saturation, the less dissolves. The host lies 27 meV per atom above its competing phases of other formulas, and is taken as level with them for the chemical potentials, which is a convention: setting them by the host and some of those phases could move a heat by many times that much.", "With the Ba on Sc1, relaxing moves the nearest atoms: 4 S by 0.26 Å outwards. The Ba stays on the site, and as nearest neighbours has 4 S at 2.84 Å. By the cell's stress and the host's bulk modulus, each atom of Ba would swell the crystal by 25.2 Å³, or 130% of a mean atom's volume. For the fixed cell's strain, 0.09 eV has been taken off its energy there. For a large misfit, larger cells changed the heats by up to 0.2 eV in our three tests, and may change them by more. This state has no moments, and no run started with one on the solute.", "On Sc3 the Ba would change the volume by +23.9 Å³, and has 3 S at 2.82 to 2.89 Å, 1 Sc at 3.00 Å and 2 Ge at 3.06 Å. On Ge it would change the volume by +20.6 Å³, ends 0.95 Å off the site, and has 5 Sc at 2.97 to 3.29 Å and 2 S at 3.27 Å. On Sc2 it would change the volume by +26.9 Å³, and has 2 S at 2.78 Å and 2 Ge at 2.98 Å.", "With the Ba on S, a check fails. Of the 43 atoms over 5.2 Å away, it moves 2 by more than the 0.5 Å that is allowed. The largest such move is Sc's 0.53 Å, so the supercell may be too small for it, or the crystal unstable. That bears only on a much dearer site's figure.", "No site between the atoms was calculated. Each cell was relaxed again after the Ba had been pushed 0.3 Å off its place, so that no symmetry could hold it. That lowered the cell's energy by 0.16 eV for the lone Ba on Ge and 0.02 eV for the lone Ba on Sc2, and the results above are for those forms. A lower form may still have been missed. Zero-point motion and the entropy of vibrations are left out."]}, "run_times": {"this_property": ["Choice of a supercell: 2 s on 16 vCPUs (AMD EPYC).", "r²SCAN single point (14 atoms, 640 k-points): 31 s on 4 vCPUs (AMD EPYC 9R45).", "r²SCAN single point, 18 runs: from 13 s (14 atoms, 640 k-points) to 30 min (70 atoms, 128 k-points, spin-polarised) on 16 vCPUs, summing to 1.9 h.", "r²SCAN single point, 2 runs (70 atoms, 128 k-points, spin-polarised): 19 to 20 min each on 32 vCPUs (Intel Xeon).", "r²SCAN relaxation in a fixed cell, 21 runs (70 atoms, 16 k-points): from 24 s (5 steps) to 21 min (spin-polarised, 7 steps) on 16 vCPUs, summing to 73 min.", "Together these used 71 vCPU-hours.", "Its runs, timed or not, include those on the perfect crystal, but not any shared ones behind its elements' energies and its competing phases."]}}